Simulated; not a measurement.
{"material": "amorphous SiO₂/largely crystalline HfO₂ with an oxide layer of 75% Pa and 25% B", "family": "dipole layers between amorphous silica and largely crystalline hafnia", "design": {"dopant": "B", "codopant": "Pa", "share": 75}, "added_cations_1e14_per_cm2": {"B": 1.81, "Pa": 5.44}, "method": "Learned potentials made this structure. NEP89 quenched the two films, and PET-MAD relaxed them, and then, with every mass set to 25 u, melted the middle of the stack at 5000 K, held it at 3200 K for 4.5 ps, cooled it to 1400 K in 9 ps and then to 100 K, and relaxed it. r²SCAN at 500 eV (PAW, Γ point, dipole correction) then relaxed it for up to 12 steps, towards 0.12 eV/Å. Atoms tagged 0 stayed where the potentials put them, and those tagged 2 moved as one body. The undoped stacks' and crystalline oxides' values were calculated beforehand in the DFT code, with the same PAW files. A threshold shift is the vacuum step of a blank, which is the same stack with a layer of HfO₂, less this stack's.", "check_against_measurements": "This method missed its check: for six elements, differences between mean shifts were 0.32 V off, where 0.25 was allowed and predicting no change gives 0.44. That supports a large change's direction, and not its size. The other quantities are unchecked. No measured shift was compared for B. No measured shift was compared for Pa.", "limits": "There is no silicon channel, gate metal or fixed charge, and the layer was put at the interface by hand. The potentials have no explicit long-range electrostatics. PET-MAD's energies favour large dipoles more than r²SCAN's do, so it probably exaggerates differences between layers. The slab's free faces can set its gap. The melt's height is fixed by an assumed volume for each oxide, which the added thickness mostly repeats.", "note": "This is one small glass. Its step scatters from glass to glass by 0.6 to 1.2 V, depending on the layer, so only the mean of many is a prediction. A state's shares are as the DFT code divides it among the atoms, and another division would give other shares.", "zero_of_the_shifts": "The blank only adds HfO₂ to HfO₂, which should shift nothing, yet its vacuum step lies 0.26 ± 0.05 V from that of the stack with no layer, for an unknown cause. So the zero of these shifts is unsure by about that much, and those from the blank were mostly more negative than the measured ones. This layer's mean shift is negative from the blank and positive from the stack with no layer, so the calculation doesn't show which way it moves a threshold.", "threshold_shift_of_all_cells_V": {"mean": -0.244, "standard_error": 0.064, "cells": 126, "mean_from_the_stack_with_no_layer": 0.022}, "r2SCAN": {"vacuum_step_hafnia_less_silica_eV": -1.123, "slab_gap_eV": 2.61, "highest_filled_state_shares": {"O": 0.95, "Si": 0.0, "Hf": 0.05, "Pa": 0.0, "B": 0.0}, "lowest_empty_state_shares": {"O": 0.09, "Si": 0.0, "Hf": 0.0, "Pa": 0.9, "B": 0.0}, "threshold_shift_V": -0.522, "largest_force_left_eV_per_angstrom": 0.077, "dopants": {"B": {"effective_coordination_number": 2.97, "oxygen_bond_angstrom": 1.373, "share_of_its_oxygens_on_Si": 0.33, "share_of_its_oxygens_on_Hf": 0.33}, "Pa": {"effective_coordination_number": 5.44, "oxygen_bond_angstrom": 2.178, "share_of_its_oxygens_on_Si": 0.3, "share_of_its_oxygens_on_Hf": 0.63}}, "Si_O_Si_bridges": 41, "oxygens_on_one_Si": 14, "O_O_bonds": 0}, "structure_from_the_learned_potentials": {"cell_angstrom": [10.5, 10.5, 30.0], "elements": "O O O O O O Si Si Si O O O Si O Si Si Si Si O O O O O Si O O O Si O O Si O O O Si O O O Si O O Si O O O O O Si Si O Si O O O O O Si O O Si O Si O Si Si Si O O Si O O O O Hf Hf O Hf Hf O O Hf O O O Hf O O O O O O O Hf O Hf O O O O O Hf Hf O O O Hf Hf Hf O Hf O Hf O O O Hf O Hf O O O O O Hf O O O O O Hf O O Hf O Hf O O O Hf O O Hf Hf O O O Pa O O Pa O Pa O O O B O Pa O O B O Pa O O O Pa O O O", "tags": "11001100000011010001100001110101101101101100000100001011100001010101011112222112122221212122212121222122211211112112121221211112221211111111221211111111111111111111111111", "positions_angstrom": [[0.143, 5.832, 12.668], [3.125, 4.4, 10.307], [2.245, 6.961, 6.262], [9.739, 0.756, 5.475], [1.463, 0.171, 12.266], [7.465, 10.266, 10.086], [4.377, 3.445, 7.043], [8.325, 4.834, 6.824], [2.793, 5.748, 7.19], [3.972, 4.904, 6.411], [1.731, 2.239, 9.114], [9.006, 8.667, 5.803], [5.389, 9.71, 12.394], [5.122, 8.159, 12.682], [6.05, 4.673, 9.052], [7.869, 0.35, 11.551], [5.438, 9.182, 6.88], [8.047, 7.608, 6.6], [8.058, 1.578, 7.246], [6.627, 4.288, 12.594], [3.194, 6.772, 11.267], [2.16, 9.079, 8.013], [0.265, 2.458, 7.052], [9.608, 6.411, 8.835], [4.755, 3.789, 8.604], [7.056, 3.881, 10.045], [0.051, 8.422, 12.495], [0.245, 9.777, 11.671], [3.973, 8.956, 6.204], [9.029, 3.888, 11.848], [6.451, 1.424, 7.124], [7.382, 1.882, 11.728], [4.574, 5.094, 13.803], [10.213, 9.863, 7.682], [10.061, 5.028, 11.397], [0.644, 4.231, 10.528], [1.187, 9.284, 5.605], [5.363, 5.871, 9.9], [5.99, 4.358, 14.062], [9.506, 5.06, 7.936], [9.364, 6.103, 10.392], [10.336, 4.377, 17.127], [5.422, 9.258, 8.523], [1.712, 4.614, 7.662], [3.032, 2.526, 6.93], [6.487, 8.022, 6.473], [5.645, 2.652, 6.412], [3.712, 5.912, 10.008], [9.346, 2.083, 6.386], [3.34, 6.514, 8.503], [2.411, 8.58, 6.477], [6.914, 4.845, 7.67], [6.997, 10.006, 12.637], [8.411, 7.38, 8.209], [9.439, 0.222, 11.787], [2.327, 9.126, 16.6], [1.951, 3.297, 10.401], [0.404, 7.352, 8.606], [8.251, 6.157, 5.887], [1.647, 2.975, 7.684], [6.047, 0.08, 6.32], [10.286, 7.193, 13.533], [5.942, 1.275, 8.657], [7.506, 3.478, 11.537], [10.173, 9.781, 6.061], [5.927, 10.397, 9.544], [8.738, 3.546, 5.902], [5.018, 10.281, 10.896], [0.667, 8.96, 8.626], [1.212, 3.917, 16.368], [0.562, 9.478, 10.131], [4.717, 0.158, 13.547], [2.031, 1.338, 17.339], [2.027, 4.502, 22.992], [9.024, 4.496, 22.998], [0.275, 0.361, 22.701], [0.28, 7.086, 24.094], [7.388, 8.522, 20.278], [5.512, 9.463, 20.812], [7.278, 5.611, 22.714], [6.674, 3.791, 16.988], [7.278, 0.362, 22.708], [5.529, 5.942, 24.525], [0.259, 3.082, 22.51], [3.776, 1.833, 24.093], [9.0, 4.337, 20.847], [2.025, 0.693, 24.511], [4.779, 4.051, 16.728], [5.524, 3.13, 24.478], [0.493, 8.981, 18.651], [2.035, 8.386, 24.457], [3.794, 8.335, 22.505], [0.271, 1.834, 24.093], [0.362, 4.494, 18.736], [3.785, 7.088, 24.093], [7.194, 3.289, 18.966], [9.031, 8.383, 24.471], [5.44, 4.252, 20.801], [2.031, 5.946, 24.517], [2.018, 3.132, 24.46], [5.53, 9.747, 22.989], [0.083, 8.081, 20.412], [9.027, 0.688, 24.518], [3.779, 0.362, 22.699], [5.535, 8.384, 24.468], [0.249, 3.275, 20.429], [4.221, 7.819, 20.457], [5.53, 4.497, 23.001], [9.059, 8.328, 16.936], [3.79, 3.016, 20.382], [2.042, 4.377, 20.888], [5.488, 10.44, 18.672], [5.521, 0.687, 24.516], [7.406, 0.049, 19.246], [2.0, 7.104, 20.461], [7.274, 1.834, 24.1], [3.691, 9.188, 18.987], [9.026, 9.747, 22.991], [6.206, 2.846, 14.725], [9.033, 5.94, 24.522], [3.784, 3.083, 22.512], [8.804, 7.184, 14.156], [3.782, 5.61, 22.708], [0.54, 7.945, 16.612], [3.847, 1.643, 15.55], [4.332, 1.372, 19.418], [9.443, 0.682, 17.047], [9.017, 3.131, 24.476], [7.272, 3.08, 22.515], [2.028, 9.752, 22.985], [8.807, 7.034, 20.01], [0.276, 5.608, 22.708], [2.206, 5.624, 19.112], [1.733, 9.674, 20.873], [8.413, 1.619, 18.422], [10.048, 1.667, 19.556], [9.138, 9.436, 20.914], [6.078, 6.87, 20.578], [3.004, 3.108, 16.722], [4.065, 6.438, 18.922], [0.274, 8.333, 22.508], [7.282, 7.088, 24.1], [7.208, 5.101, 20.009], [7.284, 8.332, 22.51], [4.964, 10.034, 16.72], [6.928, 5.087, 15.226], [3.496, 6.982, 13.432], [9.005, 3.424, 17.078], [1.601, 1.776, 13.932], [4.45, 7.722, 17.093], [0.883, 7.244, 14.721], [7.891, 6.898, 16.127], [8.099, 0.032, 15.222], [9.858, 5.873, 16.651], [1.961, 1.919, 20.422], [1.702, 1.491, 12.608], [1.697, 6.718, 17.61], [1.805, 0.208, 19.101], [3.109, 3.79, 18.645], [6.577, 1.604, 17.169], [9.329, 0.028, 15.87], [6.13, 8.38, 18.449], [2.238, 0.081, 15.1], [3.54, 6.756, 15.586], [7.024, 5.618, 17.966], [2.828, 8.886, 13.897], [6.02, 0.737, 15.206], [6.039, 7.804, 15.656], [2.144, 2.408, 11.719], [0.031, 9.937, 15.387]]}, "structure_after_r2SCAN": {"cell_angstrom": [10.5, 10.5, 30.0], "elements": "O O O O O O Si Si Si O O O Si O Si Si Si Si O O O O O Si O O O Si O O Si O O O Si O O O Si O O Si O O O O O Si Si O Si O O O O O Si O O Si O Si O Si Si Si O O Si O O O O Hf Hf O Hf Hf O O Hf O O O Hf O O O O O O O Hf O Hf O O O O O Hf Hf O O O Hf Hf Hf O Hf O Hf O O O Hf O Hf O O O O O Hf O O O O O Hf O O Hf O Hf O O O Hf O O Hf Hf O O O Pa O O Pa O Pa O O O B O Pa O O B O Pa O O O Pa O O O", "tags": "11001100000011010001100001110101101101101100000100001011100001010101011112222112122221212122212121222122211211112112121221211112221211111111221211111111111111111111111111", "positions_angstrom": [[0.23, 5.841, 12.609], [3.089, 4.43, 10.285], [2.245, 6.961, 6.262], [9.739, 0.756, 5.475], [1.402, 0.26, 12.296], [7.429, 10.26, 10.114], [4.377, 3.445, 7.043], [8.325, 4.834, 6.824], [2.793, 5.748, 7.19], [3.972, 4.904, 6.411], [1.731, 2.239, 9.114], [9.006, 8.667, 5.803], [5.332, 9.715, 12.404], [5.073, 8.161, 12.686], [6.05, 4.673, 9.052], [7.833, 0.36, 11.569], [5.438, 9.182, 6.88], [8.047, 7.608, 6.6], [8.058, 1.578, 7.246], [6.54, 4.316, 12.518], [3.178, 6.802, 11.232], [2.16, 9.079, 8.013], [0.265, 2.458, 7.052], [9.608, 6.411, 8.835], [4.755, 3.789, 8.604], [7.081, 3.878, 10.019], [0.089, 8.43, 12.421], [0.239, 9.819, 11.652], [3.973, 8.956, 6.204], [8.99, 3.958, 11.911], [6.451, 1.424, 7.124], [7.39, 1.908, 11.735], [4.509, 5.092, 13.786], [10.213, 9.863, 7.682], [10.053, 5.036, 11.381], [0.579, 4.194, 10.485], [1.187, 9.284, 5.605], [5.361, 5.863, 9.906], [5.955, 4.413, 14.008], [9.506, 5.06, 7.936], [9.351, 6.116, 10.39], [10.392, 4.496, 17.025], [5.422, 9.258, 8.523], [1.712, 4.614, 7.662], [3.032, 2.526, 6.93], [6.487, 8.022, 6.473], [5.645, 2.652, 6.412], [3.713, 5.922, 9.993], [9.346, 2.083, 6.386], [3.34, 6.514, 8.503], [2.411, 8.58, 6.477], [6.914, 4.845, 7.67], [6.933, 10.053, 12.667], [8.411, 7.38, 8.209], [9.401, 0.208, 11.799], [2.406, 9.206, 16.46], [1.928, 3.321, 10.372], [0.404, 7.352, 8.606], [8.251, 6.157, 5.887], [1.647, 2.975, 7.684], [6.047, 0.08, 6.32], [10.338, 7.202, 13.457], [5.942, 1.275, 8.657], [7.494, 3.505, 11.527], [10.173, 9.781, 6.061], [5.902, 10.402, 9.55], [8.738, 3.546, 5.902], [4.98, 10.296, 10.902], [0.667, 8.96, 8.626], [1.264, 4.028, 16.265], [0.581, 9.537, 10.115], [4.681, 0.158, 13.579], [2.096, 1.411, 17.215], [2.056, 4.664, 22.894], [9.053, 4.658, 22.901], [0.304, 0.522, 22.603], [0.309, 7.247, 23.996], [7.422, 8.646, 20.204], [5.536, 9.638, 20.731], [7.307, 5.773, 22.616], [6.731, 3.876, 16.906], [7.307, 0.524, 22.61], [5.558, 6.104, 24.427], [0.288, 3.244, 22.412], [3.805, 1.994, 23.996], [9.043, 4.483, 20.74], [2.054, 0.854, 24.413], [4.836, 4.079, 16.673], [5.553, 3.292, 24.38], [0.544, 9.1, 18.532], [2.064, 8.547, 24.359], [3.823, 8.496, 22.407], [0.3, 1.996, 23.995], [0.411, 4.638, 18.626], [3.814, 7.249, 23.995], [7.245, 3.388, 18.881], [9.06, 8.545, 24.373], [5.468, 4.394, 20.684], [2.06, 6.108, 24.419], [2.048, 3.294, 24.362], [5.56, 9.909, 22.891], [0.117, 8.226, 20.327], [9.056, 0.849, 24.42], [3.809, 0.524, 22.601], [5.564, 8.546, 24.37], [0.299, 3.432, 20.335], [4.279, 7.974, 20.368], [5.559, 4.658, 22.903], [9.095, 8.441, 16.739], [3.819, 3.163, 20.288], [2.078, 4.531, 20.78], [5.544, 10.601, 18.634], [5.551, 0.849, 24.418], [7.46, 0.2, 19.192], [2.023, 7.234, 20.354], [7.303, 1.995, 24.003], [3.701, 9.357, 18.894], [9.055, 9.908, 22.894], [6.24, 2.912, 14.667], [9.062, 6.102, 24.424], [3.813, 3.245, 22.414], [8.854, 7.171, 14.059], [3.811, 5.771, 22.611], [0.59, 8.061, 16.521], [3.926, 1.727, 15.464], [4.381, 1.546, 19.312], [9.484, 0.734, 17.004], [9.047, 3.292, 24.378], [7.301, 3.242, 22.418], [2.058, 9.913, 22.887], [8.852, 7.185, 19.902], [0.306, 5.77, 22.61], [2.269, 5.77, 19.005], [1.725, 9.83, 20.76], [8.484, 1.725, 18.352], [10.14, 1.805, 19.444], [9.175, 9.58, 20.812], [6.108, 7.005, 20.519], [3.044, 3.185, 16.632], [4.116, 6.618, 18.801], [0.303, 8.495, 22.41], [7.312, 7.249, 24.002], [7.244, 5.208, 19.911], [7.313, 8.494, 22.412], [5.023, 10.172, 16.659], [6.919, 5.179, 15.126], [3.399, 6.989, 13.382], [9.072, 3.526, 16.975], [1.635, 1.891, 13.921], [4.396, 7.968, 17.038], [0.954, 7.287, 14.625], [7.928, 6.962, 16.03], [8.204, 0.226, 15.097], [9.921, 5.997, 16.544], [2.002, 2.062, 20.32], [1.669, 1.587, 12.598], [1.8, 6.845, 17.475], [1.796, 0.368, 19.014], [3.133, 3.923, 18.536], [6.657, 1.695, 17.07], [9.414, 0.157, 15.781], [6.106, 8.546, 18.457], [2.347, 0.154, 14.947], [3.639, 6.913, 15.452], [7.117, 5.707, 17.859], [2.781, 8.941, 13.753], [6.091, 0.829, 15.147], [6.108, 7.939, 15.741], [2.144, 2.46, 11.698], [0.136, 10.097, 15.306]]}, "run_times": ["melt and quench of 2 cells with the learned potential PET-MAD, 64 runs (170 atoms): 2,174 to 5,826 s each on 4 vCPUs (AMD EPYC, Intel Xeon).", "r²SCAN relaxation, 128 runs (170 atoms): 224 to 2,794 s each on 16 vCPUs (AMD EPYC, Intel Xeon).", "HSE06 single point, 4 runs (170 atoms): 547 to 1,471 s each on 16 vCPUs (AMD EPYC, Intel Xeon)."]}